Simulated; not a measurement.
{"formula": "Au4In3Sn", "space_group": "I4/mmm", "property": "relaxed structure and formation energy", "method": {"name": "r²SCAN", "program": "dft", "known_error": "On alloys and other crystals with few anions or none in our tests, it missed measured formation enthalpies by 0.05 eV per atom and volumes by 1.5% on average. Its competing phases and elements may have used any of our builds. Put on one zero, their energies agreed within 0.13 meV per atom in nine of ten, but about one magnetic run in fifty ended in another state."}, "notes": ["A learned potential took the relaxation's first steps, and DFT finished it. No distortion of lower symmetry was looked for, except any that an order of spins or orbitals brings, so the crystal may be unstable against one.", "The values with spin–orbit coupling rest on a further run, with no atom moved. All the others leave it out.", "The hull is built from a list of measured and predicted phases of these elements, in the same method. Most of those were relaxed by a learned potential and then loosely by DFT, which in a few left the potential's cell as it was.", "In our tests the cohesive energies of 22 transition metals missed by 0.4 eV per atom on average, and a compound carries its elements' errors in proportion.", "The states at the Fermi level are averaged over about 0.1 eV.", "A label such as Au1 counts that element's sites, in the structure's order.", "The formation energy is relative to fcc Au, tetragonal In and grey Sn.", "r²SCAN puts grey tin, the reference for Sn, about 0.1 eV per atom too far below white tin, the metal (against the real difference in Mehl et al., arXiv:2010.07168). So a metal's formation energy can be about 0.1 eV too high for each Sn atom, as our fit to measured intermetallics also finds, with a wide scatter. That changes its energy above the hull only where elemental Sn is a competing phase."], "values": {"formation_energy_eV_per_atom": -0.183, "energy_above_hull_meV_per_atom": 64, "cohesive_energy_eV_per_atom": 3.2, "band_gap_eV": 0.0, "states_at_fermi_level_per_eV_per_atom": 0.37, "unenhanced_sommerfeld_coefficient_mJ_per_K2_per_mol_of_atoms": 0.88, "density_g_per_cm3": 11.31, "volume_Å3_per_atom": 22.96, "magnetic_order": "none", "formation_energy_with_spin_orbit_eV_per_atom": -0.178, "band_gap_with_spin_orbit_eV": 0.0, "states_at_fermi_level_with_spin_orbit_per_eV_per_atom": 0.37, "dimensions_of_bonding": 3, "is_polar": false, "nearest_neighbours_Å": {"Au–In": 2.83, "Au–Sn": 2.83}, "neighbours": {"Au1": "4 In (2 at 2.83 and 2 at 2.85 Å) and 2 Sn at 2.85 Å", "Au2": "5 In (1 at 2.83 and 4 at 2.85 Å) and 1 Sn at 2.83 Å", "In1": "6 Au (2 at 2.83 and 4 at 2.85 Å) [octahedron]", "In2": "6 Au (2 at 2.83 and 4 at 2.85 Å) [octahedron]", "Sn": "6 Au (2 at 2.83 and 4 at 2.85 Å) [octahedron]"}, "lowest_mixture_of_other_formulas": [{"formula": "AuIn", "space_group": "Cmcm", "share_of_atoms": 0.5, "formation_energy_eV_per_atom": -0.28, "structure_is_from": "our own calculations"}, {"formula": "Au2InSn", "space_group": "P2_1/m", "share_of_atoms": 0.5, "formation_energy_eV_per_atom": -0.214, "structure_is_from": "Alexandria"}], "energy_above_that_mixture_meV_per_atom": 64}, "structure": {"cell": {"a": 5.697, "c": 11.321}, "sites": [["Au", "4c", 0, 0.5, 0], ["Au", "4e", 0, 0, 0.2499], ["In", "2a", 0, 0, 0], ["In", "4d", 0, 0.5, 0.25], ["Sn", "2b", 0, 0, 0.5]], "relaxed_in": "r²SCAN", "before_relaxation": {"source": "a calculated one from the Alexandria database", "space_group": "I4/mmm", "cell": {"a": 5.748, "c": 11.481}, "sites": [["Au", "4c", 0, 0.5, 0], ["Au", "4e", 0, 0, 0.2504], ["In", "2a", 0, 0, 0], ["In", "4d", 0, 0.5, 0.25], ["Sn", "2b", 0, 0, 0.5]]}}, "notes_on_the_results": {"notes": ["Another structure of this formula, one from the Materials Project in space group Pmm2, lies 42 meV per atom below the crystal. That structure has a formation energy of −0.225 eV per atom and 21.3 Å³ per atom, and is listed with 8 atoms in its primitive cell. On its own mesh of k-points, that structure's gap is zero in r²SCAN.", "No lower state came from starting with parallel spins."]}, "run_times": {"relaxation_and_ground_state": ["The learned potential PET-MAD, first guess at the structure, which DFT may not use (8 atoms): 14 s on 4 vCPUs (AMD EPYC).", "r²SCAN single point, 5 runs (8 atoms): from 9 s (200 k-points, light settings) to 21 s (75 k-points, spin-polarised) on 4 vCPUs (Intel Xeon), summing to 74 s.", "r²SCAN relaxation (8 atoms, 200 k-points, 5 steps): 20 s on 4 vCPUs (Intel Xeon).", "r²SCAN relaxation (8 atoms, 432 k-points, 6 steps): 12 s on 16 vCPUs (Intel Xeon).", "r²SCAN single point with band energies (8 atoms, 245 k-points, bands at 105 k-points): 23 s on 4 vCPUs (Intel Xeon).", "r²SCAN single point with density of states (8 atoms, 5×5×5 k-mesh, 10×10×10 k-mesh for the density of states): 20 s on 4 vCPUs (Intel Xeon).", "r²SCAN+SOC single point with density of states (8 atoms, 5×5×5 k-mesh, 10×10×10 k-mesh for the density of states): 26 s on 16 vCPUs (Intel Xeon).", "Together these used 20 vCPU-minutes."]}}